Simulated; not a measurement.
{"material": "Fm-3m Ag(111) on Pm-3m TiRu(111)", "family": "joints between two conductors", "design": {"substrate": "TiRu", "film": "Ag", "fit": 1}, "method": "One abrupt interface between two stoichiometric slabs in vacuum, at 0 K, with the film strained to the substrate. Indices are on the axes of each space group's standard setting. Each crystal was relaxed beforehand in r²SCAN+rVV10 in VASP. The learned potential PET-MAD ranked its faces and endings, and with D3 chose the arrangement, and but for magnetic metals and some other magnets set the film's thinning and inner displacements and each slab's far face, which DFT holds as they are. r²SCAN+rVV10 in our DFT code (PAW, 480 eV, dipole correction) relaxed up to 6 Å on each side of the interface, and the same atoms of each slab alone, for up to three pairs of endings. The values are those of the pair with the highest work of separation less the cost of its two cuts, which is the potential's less what the bare slabs gain in DFT.", "check_against_measurements": {"summary": "The works were compared with published values for 30 pairs. The 6 pairs of solid elements, whose values rest on estimated surface energies, were 0.27 J/m² off (root mean square), but the 24 of a metal on a carbide, nitride or boride, mostly measured as liquid drops and then raised by 28% (the median by which the solid metals' calculated surface energies exceed their liquids' measured surface tensions), were 1.3 J/m² too high on average, and their differences hardly beat predicting none (1.15 against 1.26 J/m²). The work functions of 41 faces, nearly all of elements, were 0.31 eV off, and 0.11 eV too low on average. Works between other compounds, and the distance, are unchecked. About a fifth of the library was added after this comparison: most of its magnets, ordered alloys and semimetals, every crystal of over 24 atoms, and those with Pr, Nd or a noble gas.", "properties": {"work of separation": {"bar": "missed, with an error in a change of 1.18 J/m², against a bar of 0.45 and 1.44 for predicting no change", "least_change_taken_as_resolved": "1.45 J/m²"}, "contact potential": {"bar": "missed, with an error in a change of 0.41 eV, against a bar of 0.30 and 0.82 for predicting no change", "least_change_taken_as_resolved": "0.45 eV"}}}, "warnings": ["Nothing tests how far the two crystals would react in time, or whether this interface could be grown. Other faces, endings or oxygen contents can give very different values."], "substrate": {"formula": "TiRu", "space_group": "Pm-3m", "lattice_lengths_A": [3.064, 3.064, 3.064], "face": "(111)", "cells_in_the_ending": 1, "outer_planes_before_relaxing": "Ru, Ti at 0.9 Å, Ru at 1.8 Å, Ti at 2.7 Å", "on_the_relaxed_bare_face": "each element's outermost atom lies at a depth of 0.0 Å for Ru and 0.7 Å for Ti", "bare_work_function_eV": 4.24}, "film": {"formula": "Ag", "space_group": "Fm-3m", "lattice_lengths_A": [4.083, 4.083, 4.083], "face": "(111)", "cells_in_the_ending": 1, "outer_planes_before_relaxing": "Ag, Ag at 2.4 Å", "note": "The lattice lengths are the unstrained crystal's, and the bare levels the strained film's.", "bare_work_function_eV": 4.46}, "fit": "9 cells of Ag(111) on 4 of TiRu(111), with [01-1] along [10-1], in 65.0 Å² and 101 atoms; the film is strained by +0.1% and +0.1% in the plane and +0.1% along its normal", "values": {"work_of_separation_J_per_m2": 2.85, "shortest_distance_across_A": 2.58, "contact_potential_eV": 0.22}, "standard_errors": {}, "definitions": {"work_of_separation_J_per_m2": "The energy to part the interface into two relaxed slabs, with the film still strained.", "shortest_distance_across_A": "The shortest distance between an atom of the substrate and one of the film.", "contact_potential_eV": "The film's work function less the substrate's, on the bare faces that join."}, "search": ["the learned potential PET-MAD, with D3's dispersion, relaxed 32 placings of 2 pairs of endings, and has a work of separation of 2.95 J/m² for this one", "TiRu ends, before relaxing and in one cell of its face, in Ru, Ti at 0.9 Å, Ru at 1.8 Å, Ti at 2.7 Å"], "other_endings": ["in the same DFT with TiRu ending in Ti, Ru at 0.9 Å, Ti at 1.8 Å, Ru at 2.7 Å, which ranks 0.58 J/m² behind: contact potential +0.97 eV and work of separation 2.30 J/m², with a bare work function of 3.50 eV for TiRu and Ag–Ti nearest across (its joined cell's furthest atom, of Ag, moved 0.80 Å)"], "bonding": "shortest distance across 2.58 Å (Ag–Ru, the film's atom first); contacts within 1.17 times their covalent radii and 0.7 Å of both atoms' shortest: Ag–Ru 23.1 per nm² at 2.58–3.24 Å, Ag–Ti 10.8 per nm² at 2.81–3.32 Å", "structure": {"cell_A": [[8.665, 0.0, 0.0], [-4.333, 7.504, 0.0], [0.0, 0.0, 35.84]], "symbols": "Ti Ru Ti Ru Ti Ru Ti Ru Ti Ru Ti Ru Ti Ru Ti Ru Ti Ru Ti Ru Ti Ru Ti Ru Ti Ru Ti Ru Ti Ru Ti Ru Ti Ru Ti Ru Ti Ru Ti Ru Ti Ru Ti Ru Ti Ru Ti Ru Ti Ru Ti Ru Ti Ru Ti Ru Ag Ag Ag Ag Ag Ag Ag Ag Ag Ag Ag Ag Ag Ag Ag Ag Ag Ag Ag Ag Ag Ag Ag Ag Ag Ag Ag Ag Ag Ag Ag Ag Ag Ag Ag Ag Ag Ag Ag Ag Ag Ag Ag Ag Ag", "substrate_atoms": 56, "positions_from_the_learned_potential_A": [[0.0, 2.5, 6.57], [2.17, 1.25, 7.42], [0.0, 0.0, 8.11], [-0.0, 2.5, 9.07], [2.17, 1.25, 9.92], [4.33, 7.5, 10.83], [0.0, 2.5, 11.72], [2.17, 1.25, 12.6], [-0.0, 0.0, 13.52], [0.0, 2.51, 14.34], [2.18, 1.26, 15.29], [0.01, 0.0, 16.03], [0.01, 2.5, 17.03], [2.11, 1.22, 17.7], [-2.17, 6.25, 6.57], [-0.0, 5.0, 7.42], [-2.17, 3.75, 8.11], [-2.17, 6.25, 9.07], [-0.0, 5.0, 9.92], [6.5, 3.75, 10.83], [-2.17, 6.25, 11.72], [-0.0, 5.0, 12.6], [6.49, 3.75, 13.51], [-2.16, 6.25, 14.35], [-0.0, 5.0, 15.24], [6.47, 3.74, 16.08], [-2.17, 6.26, 17.05], [-0.01, 4.99, 17.57], [4.33, 2.5, 6.57], [6.5, 1.25, 7.42], [4.33, 0.0, 8.11], [4.33, 2.5, 9.07], [6.5, 1.25, 9.92], [0.0, 7.5, 10.83], [4.33, 2.5, 11.72], [6.5, 1.25, 12.6], [4.33, 0.01, 13.5], [4.33, 2.5, 14.36], [6.48, 1.26, 15.28], [4.33, 0.02, 16.09], [4.34, 2.5, 17.2], [6.58, 1.2, 17.69], [2.17, 6.25, 6.57], [4.33, 5.0, 7.42], [2.17, 3.75, 8.11], [2.17, 6.25, 9.07], [4.33, 5.0, 9.92], [2.17, 3.75, 10.83], [2.17, 6.25, 11.72], [4.33, 5.0, 12.6], [2.17, 3.75, 13.51], [2.16, 6.25, 14.34], [4.33, 4.99, 15.29], [2.19, 3.74, 16.08], [2.17, 6.25, 17.05], [4.32, 5.1, 17.7], [0.14, 5.19, 29.27], [-1.3, 4.36, 26.91], [0.14, 3.52, 24.56], [0.17, 5.21, 21.9], [-1.42, 4.3, 19.71], [5.92, 0.19, 29.27], [0.14, 6.86, 26.91], [1.58, 6.02, 24.56], [5.91, 0.14, 22.2], [0.11, 7.11, 19.27], [-1.31, 2.69, 29.27], [5.92, 1.85, 26.91], [7.36, 1.02, 24.56], [-1.27, 2.72, 22.23], [5.86, 1.89, 20.1], [3.03, 5.19, 29.27], [1.59, 4.36, 26.91], [3.03, 3.52, 24.56], [2.98, 5.21, 22.23], [1.76, 4.26, 19.47], [0.14, 0.19, 29.27], [3.03, 6.86, 26.91], [4.47, 6.02, 24.56], [0.14, 0.19, 22.16], [3.0, 6.82, 19.76], [1.58, 2.69, 29.27], [0.14, 1.85, 26.91], [1.58, 1.02, 24.56], [1.55, 2.72, 22.2], [0.11, 1.85, 19.76], [-2.75, 5.19, 29.27], [4.47, 4.36, 26.91], [5.91, 3.52, 24.56], [-2.7, 5.21, 22.25], [4.48, 4.29, 20.14], [3.03, 0.19, 29.27], [-2.75, 6.86, 26.91], [-1.31, 6.02, 24.56], [3.04, 0.14, 22.19], [-2.78, 6.82, 19.77], [4.47, 2.69, 29.27], [3.03, 1.85, 26.91], [4.47, 1.02, 24.56], [4.46, 2.67, 22.37], [3.08, 1.89, 20.06]], "relaxed_positions_A": [[0.0, 2.5, 6.57], [2.17, 1.25, 7.42], [0.0, 0.0, 8.11], [-0.0, 2.5, 9.07], [2.17, 1.25, 9.92], [4.33, 7.5, 10.83], [0.0, 2.5, 11.72], [2.17, 1.25, 12.6], [-0.0, -0.0, 13.51], [-0.0, 2.5, 14.34], [2.18, 1.25, 15.28], [-0.01, -0.0, 16.02], [0.0, 2.5, 16.98], [2.1, 1.2, 17.7], [-2.17, 6.25, 6.57], [-0.0, 5.0, 7.42], [-2.17, 3.75, 8.11], [-2.17, 6.25, 9.07], [-0.0, 5.0, 9.92], [6.5, 3.75, 10.83], [-2.17, 6.25, 11.72], [0.0, 5.0, 12.6], [6.49, 3.75, 13.51], [-2.17, 6.25, 14.34], [-0.01, 5.0, 15.24], [6.47, 3.74, 16.07], [-2.16, 6.24, 17.03], [-0.03, 4.96, 17.62], [4.33, 2.5, 6.57], [6.5, 1.25, 7.42], [4.33, 0.0, 8.11], [4.33, 2.5, 9.07], [6.5, 1.25, 9.92], [0.0, 7.5, 10.83], [4.33, 2.5, 11.72], [6.5, 1.25, 12.6], [4.33, 0.0, 13.5], [4.32, 2.5, 14.36], [6.47, 1.25, 15.28], [4.32, 0.01, 16.08], [4.32, 2.5, 17.17], [6.58, 1.2, 17.69], [2.17, 6.25, 6.57], [4.33, 5.0, 7.42], [2.17, 3.75, 8.11], [2.17, 6.25, 9.07], [4.33, 5.0, 9.92], [2.17, 3.75, 10.83], [2.17, 6.25, 11.72], [4.33, 5.0, 12.6], [2.17, 3.75, 13.51], [2.16, 6.25, 14.34], [4.32, 4.99, 15.28], [2.17, 3.75, 16.07], [2.14, 6.24, 17.05], [4.3, 5.11, 17.7], [0.19, 5.2, 29.27], [-1.25, 4.36, 26.91], [0.19, 3.53, 24.56], [0.19, 5.22, 22.08], [-1.37, 4.39, 19.84], [5.97, 0.19, 29.27], [0.2, 6.86, 26.91], [1.64, 6.03, 24.56], [5.94, 0.18, 22.21], [0.11, 7.13, 19.28], [-1.25, 2.7, 29.27], [5.97, 1.86, 26.91], [7.41, 1.03, 24.56], [-1.25, 2.72, 22.24], [5.87, 1.95, 20.08], [3.08, 5.2, 29.27], [1.64, 4.36, 26.91], [3.08, 3.53, 24.56], [3.02, 5.23, 22.25], [1.71, 4.37, 19.61], [0.19, 0.19, 29.27], [3.08, 6.86, 26.91], [4.52, 6.03, 24.56], [0.17, 0.21, 22.15], [3.0, 6.87, 19.75], [1.64, 2.7, 29.27], [0.2, 1.86, 26.91], [1.64, 1.03, 24.56], [1.58, 2.72, 22.21], [0.11, 1.92, 19.73], [-2.69, 5.2, 29.27], [4.53, 4.36, 26.91], [5.97, 3.53, 24.56], [-2.69, 5.24, 22.27], [4.5, 4.33, 20.15], [3.08, 0.19, 29.27], [-2.69, 6.86, 26.91], [-1.25, 6.03, 24.56], [3.06, 0.18, 22.16], [-2.79, 6.85, 19.74], [4.53, 2.7, 29.27], [3.08, 1.86, 26.91], [4.52, 1.03, 24.56], [4.49, 2.69, 22.37], [3.08, 1.96, 20.02]], "largest_force_eV_per_A": 0.04}, "run_times": ["structure search with the learned potential PET-MAD and D3 (101 atoms): 176 s on 16 vCPUs (AMD EPYC).", "r²SCAN+rVV10 relaxation of a slab in our DFT code, 5 runs (45 to 101 atoms): 26 to 149 s each on 16 vCPUs (AMD EPYC).", "r²SCAN+rVV10 single point of a slab in our DFT code, 5 runs (45 to 101 atoms): 23 to 279 s each on 16 vCPUs (AMD EPYC, Intel Xeon)."]}